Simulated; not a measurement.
{"formula": "Li8PbO6", "space_group": "R-3", "property": "Seebeck coefficient against doping and temperature", "of": {"carriers": "holes"}, "method": {"name": "Boltzmann equation at a constant relaxation time, on HSE06's bands with spin–orbit coupling", "program": "The DFT code and BoltzTraP2 26.3.1", "known_error": "In our only tests with gaps over 1 eV in r²SCAN, on three oxides and TiCoSb, whose gaps reach 2.2 eV, it fell short of all 14 measured coefficients, typically by a third. Our tests had bands that were fitted to HSE06's levels at fewer k-points."}, "notes": ["Each mass is that of one parabolic band with as many holes and the same conductivity or Seebeck coefficient.", "The values without an axis are for grains of all orientations side by side.", "While one sign of carrier conducts, the coefficient depends on how the relaxation time changes with energy, and not on its length. The second set of values has scattering in proportion to the density of states, which in doped crystals missed measurements by more, nearly always falling short, and sometimes had the wrong sign.", "Doping only moves the Fermi level in the static crystal's bands, which is crude at 10²¹ per cm³. Phonon drag and polarons are left out, and whether the crystal can be so doped or so heated isn't calculated.", "The remaining notes are on the crystal's structure and ground state.", "The gap in r²SCAN is typically 20 to 30% too narrow, by our tests."], "caution": "Some of these results are doubtful; see the notes after them.", "values": {"net_doping_per_cm3": [1e+18, 1e+19, 1e+20, 1e+21], "seebeck_coefficient_microvolt_per_K": {"300 K": [789, 590, 393, 202], "600 K": [854, 655, 457, 259], "900 K": [883, 685, 487, 288]}, "seebeck_coefficient_with_scattering_by_density_of_states_microvolt_per_K": {"300 K": [734, 536, 339, 153], "600 K": [824, 626, 428, 234], "900 K": [869, 670, 472, 276]}, "seebeck_coefficient_by_axis_microvolt_per_K": {"a": {"300 K": [780, 582, 384, 194], "600 K": [846, 648, 449, 252], "900 K": [877, 679, 480, 282]}, "c": {"300 K": [825, 627, 429, 234], "600 K": [877, 678, 480, 281], "900 K": [900, 702, 503, 304]}}, "conductivity_over_relaxation_time_1e18_per_ohm_m_s": {"300 K": [0.0094, 0.094, 0.93, 8.6], "600 K": [0.0064, 0.064, 0.64, 6.1], "900 K": [0.0049, 0.049, 0.49, 4.7]}, "conductivity_over_relaxation_time_by_axis_1e18_per_ohm_m_s": {"a": {"300 K": [0.011, 0.11, 1.1, 10], "600 K": [0.0073, 0.073, 0.73, 6.9], "900 K": [0.0054, 0.054, 0.54, 5.2]}, "c": {"300 K": [0.0054, 0.054, 0.54, 5.5], "600 K": [0.0047, 0.047, 0.47, 4.7], "900 K": [0.004, 0.04, 0.4, 3.9]}}, "fermi_level_below_the_valence_band_top_eV": {"300 K": [-0.18, -0.12, -0.06, 0.01], "600 K": [-0.42, -0.3, -0.18, -0.05], "900 K": [-0.67, -0.49, -0.31, -0.13]}, "conductivity_mass_in_electron_masses": {"300 K": [3.0, 3.0, 3.0, 3.3], "600 K": [4.4, 4.4, 4.4, 4.6], "900 K": [5.7, 5.7, 5.8, 5.9]}, "seebeck_mass_in_electron_masses": {"300 K": [9.8, 9.8, 9.8, 9.8], "600 K": [8.1, 8.1, 8.1, 7.9], "900 K": [6.8, 6.8, 6.8, 6.6]}, "highest_power_factor_over_relaxation_time_1e10_W_per_m_K2_s": {"300 K": 35, "600 K": 41, "900 K": 39}, "doping_at_that_power_factor_per_cm3": {"300 K": 1e+21, "600 K": 1e+21, "900 K": 1e+21}, "seebeck_coefficient_at_that_power_factor_microvolt_per_K": {"300 K": 202, "600 K": 259, "900 K": 288}, "gap_of_these_bands_eV": 4.1}, "structure": {"cell": {"a": 5.521, "c": 15.626}, "sites": [["Li", "6c", 0, 0, 0.3491], ["Li", "18f", 0.0199, 0.3712, 0.8787], ["Pb", "3a", 0, 0, 0], ["O", "18f", 0.0083, 0.3559, 0.7507]], "relaxed_in": "r²SCAN", "starting_structure": "a measured one from the Crystallography Open Database"}, "ground_state": {"method": "r²SCAN", "program": "dft", "energy_above_hull_meV_per_atom": 0, "magnetic_order": "none"}, "notes_on_the_results": {"notes": ["HSE06's levels were calculated at every k-point. A rough fit to them, from r²SCAN's bands, served only to choose the first of those k-points.", "The bands have a gap of 4.10 eV, against a gap of 3.12 eV in r²SCAN with spin–orbit coupling.", "Within 0.3 eV of their top, the valence bands have maxima at the zone-boundary point k = (0, 0, 1.5) (one valley, shared by 2 bands), at a point near k = (0.13, 0.13, 0.18) (6 valleys, 0.05 eV lower), at Γ (one valley, 0.17 eV lower), at Γ (one valley, 0.20 eV lower) and further off at other points. Here k is in the reciprocal axes of the conventional cell. Valleys with a barrier of under 15 meV between them count as one. Where two bands cross, the interpolation can make the crossing look like a valley.", "The sums count the calculated bands' states within 1.2 eV of the band edges, with BoltzTraP2's limit on the Fermi function's argument (fd._FD_XMAX) set to 60. For the second set, our script finds the mean squared velocity at each energy in bins of 0.005 meV, on up to eight randomly shifted k-meshes.", "BoltzTraP2 interpolated the bands from 168 k-points that symmetry leaves distinct, and misses further points near the edges by about 3 meV. As a check, the sums were repeated with those further points in the interpolation, with other random shifts. That changes the given tables of Seebeck coefficients and conductivities by 4% or less, with a coefficient's size taken as at least 86 μV/K and at most 500.", "The highest power factor is sought among the dopings of 10¹⁷ to 10²¹ per cm³ that give the coefficient the carriers' own sign, and leave the Fermi level within 0.5 eV of the gap. At 300, 600 and 900 K it is still rising at one of those limits."]}, "run_times": {"this_property": ["r²SCAN+SOC single point with band energies, 5 runs (15 atoms, 4×4×4 k-mesh): from 5 s (bands at 10 k-points) to 16 s (bands at 164 k-points) on 16 vCPUs (AMD EPYC), summing to 50 s.", "Gaussian-process model of a hybrid's correction to the bands, 4 runs: 2 to 3 s each on 4 vCPUs (Intel Xeon), summing to 10 s.", "HSE06+SOC single point with band energies, 3 runs (15 atoms, 50 k-points, light settings): from 72 s (bands at 15 k-points) to 88 s (bands at 18 k-points) on 16 vCPUs (AMD EPYC), summing to 4.1 min.", "HSE06+SOC single point with band energies, 3 runs (15 atoms, 50 k-points, light settings): from 4.5 min (bands at 131 k-points) to 8.1 min (bands at 8 k-points) on 16 vCPUs (Intel Xeon), summing to 19 min.", "BoltzTraP2, band interpolation and Boltzmann transport, 2 runs (15 atoms, 10 bands): 21 s (208 irreducible k-points) and 24 s (168 irreducible k-points) on 4 vCPUs (AMD EPYC).", "BoltzTraP2, band interpolation and search for valleys (15 atoms, 10 bands, 168 irreducible k-points): 3 s on 4 vCPUs (AMD EPYC).", "Together these used 6.3 vCPU-hours."]}}